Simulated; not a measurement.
{"formula": "AgGaS2", "space_group": "I-42d", "property": "the elastic constants, and the bulk, shear and Young's moduli", "method": {"name": "small strains, starting from the crystal as relaxed in MS2", "program": "VASP 6.6.1", "run_in": "MS2", "as_run": ["VASP strained the relaxed crystal, in MS2."], "in_general": "The cell is strained slightly along each independent direction, its atoms are relaxed, and the elastic constants are read from the stresses, in the ground state's own method and magnetic order. The moduli are Hill's means for a dense polycrystal at 0 K. They say how a perfect crystal gives at first, and nothing of when it yields or breaks. Our DFT code, VASP or ABINIT gives the forces and stresses, and our own scripts fit the constants to them. Outside our DFT code they also relax the atoms, and they correct VASP's stress for its cutoff."}, "notes": ["VASP strained the relaxed crystal, in MS2."], "structure": {"cell": {"a": 5.753, "c": 10.404}, "sites": [["Ag", "4a", 0, 0, 0], ["Ga", "4b", 0, 0, 0.5], ["S", "8d", 0.2887, 0.25, 0.125]], "relaxed_in": "MS2", "starting_structure": "a measured one from the Crystallography Open Database"}, "values": {"bulk_modulus_in_GPa": 67, "shear_modulus_in_GPa": 17, "Young's_modulus_in_GPa": 48}, "notes_on_the_results": {"notes": ["Elastic constants in GPa (atoms relaxed under strains of about 1%, x along a and y in the plane of a and b): C₁₁ = 87.8, C₁₂ = 60.2, C₁₃ = 58.4, C₃₃ = 77.1, C₄₄ = 17.0, C₆₆ = 32.0.", "A polycrystal, by Hill's mean: bulk modulus 67.2 GPa, shear modulus 17.2 GPa, Young's modulus 47.5 GPa, Poisson's ratio 0.38."]}, "run_times": {"this_calculation": ["The learned potential PET-OMat, finite-difference Hessian to precondition DFT's relaxation, 5 runs (8 atoms): 9 to 10 s each on 4 vCPUs (Intel Xeon), summing to 49 s.", "VASP, MS2 relaxation in a fixed cell for the elastic constants, 5 runs (8 atoms, 5×5×5 k-mesh): from 2.4 min (2 steps) to 50 min (15 steps) on 16 vCPUs, summing to 82 min.", "Together these used 22 vCPU-hours."]}}